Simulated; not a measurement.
{"formula": "La3V2N6", "space_group": "I4/mmm", "property": "optical response and colour of a metal", "method": {"name": "r²SCAN", "program": "dft", "known_error": "In our tests on 21 metals, its reflectance near 633 nm missed the measured one by 4 percentage points in the median, but by 19 to 28 in copper, TiN and AuAl₂, and in an earlier test by 38 in VN."}, "notes": ["The spectrum is that of independent particles, without local fields or spin–orbit coupling. The free electrons' damping isn't calculated, but taken as 0.1 eV. The transitions between bands are smeared by 0.1 eV, and their lifetimes, which would smooth peaks and dips, are left out.", "A reflectance is a flat surface's at normal incidence, and the colour is that of its mirror reflection in daylight. They and ε are means over polarisations. The film is free-standing and has that mean ε, and the sunlight is AM1.5G. The sphere is far smaller than the wavelength, and a value for a range is a mean over photon energy.", "r²SCAN misplaces the f levels of La, so the transitions from or to them are unreliable.", "The lowest plasmon is taken as the first energy at which ε₁ rises through zero with an ε₂ under 2, or under 5 if that zero is sharp. The strongest peak of energy loss can lie far higher."], "structure": {"cell": {"a": 3.898, "c": 20.02}, "sites": [["La", "2a", 0, 0, 0], ["La", "4e", 0, 0, 0.1773], ["V", "4e", 0, 0, 0.3964], ["N", "4e", 0, 0, 0.3071], ["N", "8g", 0, 0.5, 0.0872]], "relaxed_in": "r²SCAN", "starting_structure": "a measured one from the Crystallography Open Database"}, "values": {"unscreened_plasma_energy_of_free_electrons_eV": 2.59, "least_unscreened_plasma_energy_over_polarisations_eV": 0.69, "polarisation_of_plasmon_and_onset": "across c", "lowest_plasmon_eV": 0.95, "interband_onset_eV": null, "width_of_clear_window_above_plasmon_eV": 0.0, "reflectance_percent": {"450 nm": 37, "550 nm": 34, "633 nm": 36, "650 nm": 36}, "permittivity_at_633_nm": {"ε1": 10, "ε2": 8.4}, "interband_ε2": {"0.5 eV": 1.9, "0.75 eV": 4.0, "1 eV": 3.0, "1.25 eV": 2.3, "1.5 eV": 4.3, "2 eV": 8.1, "3 eV": 10, "5 eV": 7.2}, "colour_CIELAB": {"L*": 66, "a*": 2, "b*": -3, "C*": 4}, "sunlight_absorbed_by_an_opaque_piece_percent": 65, "daylight_through_a_10_nm_film_percent": 44, "width_of_hyperbolic_range_eV": 0.58, "absorption_of_a_small_sphere_in_water_um2_per_um3": {"400 to 700 nm": 10, "700 to 1350 nm": 4.0}, "mean_interband_ε2_from_800_to_2500_nm": 3.1}, "ground_state": {"method": "r²SCAN", "program": "dft", "energy_above_hull_meV_per_atom": 0, "magnetic_order": "none"}, "notes_on_the_results": {"notes": ["The free electrons' plasma energy is 2.59 eV (3.1 across c and 0.7 along c). The plasmon is given for light polarised across c, where the crystal conducts best. With the transitions between bands, the lowest plasmon lies at 0.95 eV, where that polarisation's ε₁ rises through zero and ε₂, with the free electrons' part, is 2.2. With such a loss a zero counts only if its width is under a fifth of its energy, and this one's is 0.14 eV, which depends on the assumed damping. By axis, the lowest plasmons are: 0.95 eV across c and none under 8 eV (a zero at 0.16 eV is too damped) along c.", "Up to 8 eV, the mean ε₂ of the transitions between bands has local peaks of 4.1 at 0.8 eV, 11 at 2.7 eV and 8.0 at 7.0 eV. For light polarised across c, the ε₂ of the transitions between bands is already over 1 at 0.3 eV, the lowest energy that is looked at, so no onset is given. It is over 1 at the plasmon, so no clear window, in which it would stay under 1, opens there.", "At 633 nm, depending on the polarisation, it reflects 38% across c and 32% along c, a contrast of 6 points.", "Between 0.5 and 5 eV, a small sphere of it in water absorbs with its most prominent peak at 0.86 eV, where its cross-section for each volume is 25 μm² per μm³ and ε is −3.3 + 2.6i for the polarisation that absorbs most. By 5 eV that cross-section has risen further, to 35. The sphere's plasmon needs ε₁ near −3.5 and a small ε₂.", "From 0.3 eV, the lowest energy that is looked at, to 0.88 eV the crystal is hyperbolic: ε₁ is negative for one polarisation and positive for another, and in both larger in size than ε₂. The loss matters least at 0.48 eV, where ε is −38 + 11i across c and 15 + 0.99i along c. Its upper end is set by the negative ε₁, where ε is −2.1 + 2.4i across c."]}, "run_times": {"this_property": ["r²SCAN single point with independent-particle optics (11 atoms, 512 k-points, 94 empty bands): 19 min on 4 vCPUs (AMD EPYC)."]}}